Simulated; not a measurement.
{"formula": "MgZnSe2", "space_group": "P-4m2", "property": "a dopant's or impurity's charge states, levels and formation energy", "of": {"defect": "In on Zn's site"}, "series": ["Guests on Zn's site in MgZnSe2 (P-4m2)", "In on Zn's site in different crystals"], "results": {"r²SCAN+rVV10": {"method": {"name": "r²SCAN+rVV10 supercell at one k-point, searched from several starting structures in PBEsol, corrected for its size, and set against HSE06's band edges, with the energies of the states that are stable or nearly so from a larger supercell of 96 atoms", "program": "VASP 6.6.1 for the supercells and the alignment of the band edges, and our DFT code for the host's permittivities, gap in HSE06 and competing phases, with our own scripts for the search, the relaxations and the size correction", "known_error": "As it's run here, 16 levels of single donors were 0.12 eV from measured ones on average, or 39% of their mean depth. It gave no value for 4 more, which may be the harder ones. The tests of the method as it's run here weren't blind: the calculation, and our rules for which values count, were refined after results on those cases had been seen, though nothing was fitted to them. With earlier builds and no larger supercell, a blind test missed our pass mark on 20 donors, whose depths were 0.15 eV from measured ones on average (75% of the mean depth). Formation energies were checked only for 8 interstitial 3d metals in Si, and were 0.43 eV (16%) from measured ones on average, and mostly too low.", "formation_energies": "They are VASP's, all lowered by 0.01 eV, which is our DFT code's difference from it on single points at a charge of +1, each with its own elements. That is because VASP's PAW files here are lighter."}, "values": {"host_band_gap_in_HSE06_eV": 2.94, "stable_charges": [1, 0], "further_charges_may_be_stable": true, "transition_levels": [{"charges": "+1/0", "above_valence_band_eV": null, "below_conduction_band_eV": null}], "formation_energy_with_fermi_level_at_valence_band_top_eV": {"+1": -1.57, "0": null, "-1": 4.1}, "formation_energy_with_fermi_level_in_mid_gap_eV": -0.09, "growth_for_these_energies": {"favours_the_defect": "most", "chemical_potentials_from_elements_at_0_K_eV": {"In": 0.0, "Zn": -0.35}, "in_equilibrium_with": ["the phases into which the crystal would decompose, in its place", "solid InSe from the Materials Project", "solid ZnSe from the Materials Project"]}, "unpaired_electrons": {"+1": 0, "0": 1}}, "bader_charges": {"method": "Bader's partition of r²SCAN+rVV10's density in our DFT code, on VASP's structures and spins, in units of e. They are usually much smaller than formal charges.", "by_the_cell's_charge": {"+1": {"guest": 1.19, "atom_that_it_replaces": 0.85, "nearest_neighbours": [{"element": "Se", "count": 4, "mean_charge": -1.18, "in_the_perfect_crystal": -1.25}]}}}, "second_code": {"method": "Our DFT code repeated the stable states in r²SCAN+rVV10 as single points on VASP's structures and spins, with its own PAW files and its own energies of the elements. It then searched each for a lower electronic state, with the spin free and the atoms held. The structures, the band edges, any change in a larger supercell and any hydrogen-like estimate are taken from the first calculation, so those aren't checked. For a localised carrier only the closed shell at its structure was repeated, since its energy is taken from that.", "formation_energy_from_the_elements_in_mid_gap": {"VASP_eV": 0.26, "dft_eV": 0.25, "difference_as_percent": -2.3}, "search_by_charge": {"+1": "It found no state more than 0.05 eV lower."}}}, "HSE06": {"method": {"name": "HSE06 supercell at one k-point, with the atoms relaxed from where r²SCAN+rVV10 left them after a search in PBEsol, and corrected for its size, with r²SCAN+rVV10's changes of energy in a larger supercell of 96 atoms", "program": "Our DFT code, after the semilocal runs in VASP 6.6.1, with our own scripts for the search, the relaxations and the size correction", "known_error": "As it's run here, 19 levels of single donors were 0.10 eV from measured ones on average, or 32% of their mean depth. It gave no value for 1 more, which may be the harder ones. The tests of the method as it's run here weren't blind: the calculation, and our rules for which values count, were refined after results on those cases had been seen, though nothing was fitted to them. With an earlier build of VASP, no larger supercell and the atoms held, a blind test missed our pass mark on 20 donors, whose depths were 0.13 eV from measured ones on average (59% of the mean depth)."}, "values": {"host_band_gap_eV": 2.94, "stable_charges": [1, 0], "further_charges_may_be_stable": true, "transition_levels": [{"charges": "+1/0", "above_valence_band_eV": null, "below_conduction_band_eV": null}]}}, "DD-RSH-CAM": {"method": {"name": "DD-RSH-CAM supercell at one k-point, with the atoms relaxed from where r²SCAN+rVV10 left them after a search in PBEsol, and corrected for its size, with r²SCAN+rVV10's changes of energy in a larger supercell of 96 atoms", "program": "Our DFT code, after the semilocal runs in VASP 6.6.1, with our own scripts for the search, the relaxations and the size correction", "known_error": "As it's run here, 20 levels of single donors were 0.15 eV from measured ones on average, or 50% of their mean depth, and mostly too deep. The tests of the method as it's run here weren't blind: the calculation, and our rules for which values count, were refined after results on those cases had been seen, though nothing was fitted to them. With an earlier build of VASP, no larger supercell and the atoms held, a blind test missed our pass mark on 17 donors, whose depths were 0.19 eV from measured ones on average (79% of the mean depth)."}, "values": {"host_band_gap_eV": 3.75, "stable_charges": [1, 0, -1], "further_charges_may_be_stable": true, "transition_levels": [{"charges": "+1/0", "above_valence_band_eV": 3.4, "below_conduction_band_eV": 0.35}, {"charges": "0/-1", "above_valence_band_eV": 3.46, "below_conduction_band_eV": 0.29}]}}}, "formation_energy_from_the_elements_in_mid_gap": {"about": "The guest comes from its element at 0 K, and any atom that it replaces returns to its own, so no compound limits their chemical potentials. The Fermi level is in the middle of HSE06's gap, and each method has its own lowest charge there. The elements have r²SCAN's structures and magnetic orders in each method, but for weak moments and moves worth under 0.05 eV, and any change that r²SCAN found in a larger supercell is added in each. Unless it's noted otherwise, the r²SCAN and rev-vdW-DF2 values are VASP's, shifted by our DFT code's difference from it on single points in r²SCAN. The HSE06 value comes from the same code and supercells as its levels, with no dispersion forces. The rev-vdW-DF2 value comes from single points in VASP on r²SCAN's structures and spins, at each charge within 0.5 eV of the lowest in r²SCAN. HSE06's and rev-vdW-DF2's formation energies haven't been checked against measurements.", "r²SCAN+rVV10": {"program": "VASP, shifted towards our DFT code", "charge": 1, "energy_eV": 0.25}, "HSE06": {"program": "our DFT code", "charge": 1, "energy_eV": 0.44, "by_charge_with_fermi_level_at_valence_band_top_eV": {"+1": -1.03}}, "rev-vdW-DF2": {"program": "VASP, shifted towards our DFT code", "charge": 1, "energy_eV": 0.46}, "agreement": {"on_the_sign": "they agree", "spread_eV": 0.21, "spread_as_percent_of_the_mean_size": 55}}, "explaining_quantities": {"about": "These are for the first supercell, and the charges that came out stable, except those whose energy is only an estimate. Each functional relaxes from the last one's structure, and stops once it's predicted to gain under 8 meV more (16 in r²SCAN, after its first step), so distances may be a few hundredths of an Å off its own minimum, or still the last one's. One k-point can split bonds that should be equal, by as much as 6% for a soft centre in a narrow gap, and so a splitting of that size doesn't show a real distortion. A guest's move off its site may be false too. Orbitals are Kohn–Sham ones at the supercell's one k-point, which misses the band edges, and count from that functional's own valence-band top with no correction for the cell's charge, so they aren't transition levels. The nearest atoms needn't all be bonded.", "host_band_edges_on_r²SCAN+rVV10's_structure_with_the_mean_potentials_aligned": {"r²SCAN+rVV10": {"valence_band_top_eV": 0.0, "conduction_band_bottom_eV": 2.42}, "HSE06": {"valence_band_top_eV": -0.35, "conduction_band_bottom_eV": 2.6}}, "host_static_permittivity_in_r²SCAN_principal_values": [7.8, 8.1, 8.1], "r²SCAN+rVV10": {"moments_and_shares": "within VASP's atomic spheres", "nearest_atoms_of_the_replaced_atom_Å": {"Se": [2.47, 2.47, 2.47, 2.47]}, "by_charge": {"+1": {"nearest_atoms_Å": {"Se": [2.57, 2.57, 2.57, 2.57]}, "guest_off_its_site_Å": 0.01, "largest_move_of_a_host_atom_Å": 0.11, "the_cell's_moment_μB": 0, "highest_filled_orbital": {"eV": -0.29, "percent_on_the_guest": 0}, "lowest_empty_orbital": {"eV": 2.86, "percent_on_the_guest": 32}}, "0": {"is_settled": false, "nearest_atoms_Å": {"Se": [2.75, 2.75, 2.76, 2.76]}, "guest_off_its_site_Å": 0.02, "largest_move_of_a_host_atom_Å": 0.31, "percent_of_the_trapped_carrier_on_the_guest": 37}}}, "HSE06": {"moments_and_shares": "Hirshfeld's and Voronoi's, in our DFT code", "nearest_atoms_of_the_replaced_atom_Å": {"Se": [2.47, 2.47, 2.47, 2.47]}, "by_charge": {"+1": {"nearest_atoms_Å": {"Se": [2.59, 2.59, 2.59, 2.59]}, "guest_off_its_site_Å": 0.01, "largest_move_of_a_host_atom_Å": 0.13, "the_cell's_moment_μB": 0, "highest_filled_orbital": {"eV": -0.32, "percent_on_the_guest": 0}, "lowest_empty_orbital": {"eV": 3.39, "percent_on_the_guest": 25}}}}, "DD-RSH-CAM": {"moments_and_shares": "Hirshfeld's and Voronoi's, in our DFT code", "nearest_atoms_of_the_replaced_atom_Å": {"Se": [2.48, 2.48, 2.48, 2.48]}, "by_charge": {"+1": {"nearest_atoms_Å": {"Se": [2.57, 2.57, 2.58, 2.57]}, "guest_off_its_site_Å": 0.01, "largest_move_of_a_host_atom_Å": 0.1, "the_cell's_moment_μB": 0, "highest_filled_orbital": {"eV": -0.33, "percent_on_the_guest": 0}, "lowest_empty_orbital": {"eV": 4.24, "percent_on_the_guest": 24}}, "0": {"nearest_atoms_Å": {"Se": [2.71, 2.71, 2.72, 2.72]}, "guest_off_its_site_Å": 0.02, "largest_move_of_a_host_atom_Å": 0.26, "the_cell's_moment_μB": 1, "moment_on_the_guest_μB": 0.31, "highest_filled_orbital": {"eV": 2.88, "percent_on_the_guest": 31}, "lowest_empty_orbital": {"eV": 4.21, "percent_on_the_guest": 29}}, "-1": {"nearest_atoms_Å": {"Se": [2.82, 2.83, 2.94, 3.27], "Mg": [3.23]}, "guest_off_its_site_Å": 0.73, "largest_move_of_a_host_atom_Å": 1.24, "the_cell's_moment_μB": 0, "highest_filled_orbital": {"eV": 1.77, "percent_on_the_guest": 30}, "lowest_empty_orbital": {"eV": 4.63, "percent_on_the_guest": 13}}}}}, "structure": {"host": {"relaxed_in": "r²SCAN+rVV10", "relaxed_by": "our DFT code", "cell": {"a": 4.081, "c": 5.816}, "sites": [["Mg", "1a", 0, 0, 0], ["Zn", "1c", 0.5, 0.5, 0.5], ["Se", "2g", 0, 0.5, 0.2628]], "starting_structure": "an ordered model of a disordered alloy, made by putting other elements into a structure from the Materials Project or the Crystallography Open Database and relaxing it with the learned potential PET-OMat"}, "defect_in_r²SCAN+rVV10": {"supercell_vectors_Å": [[-4.081, -8.161, -5.816], [4.081, -8.161, 5.816], [-8.161, 4.081, 5.816]], "the_16_nearest_atoms_from_the_guest_by_charge_Å": {"+1": [["Se", 2.13, 0.0, -1.44], ["Se", 0.0, -2.13, 1.45], ["Se", -2.13, 0.0, -1.43], ["Se", 0.0, 2.13, 1.45], ["Zn", -0.01, 4.14, -0.03], ["Zn", 0.0, -4.15, -0.03], ["Mg", 2.04, -2.08, -2.95], ["Zn", 4.15, 0.0, 0.05], ["Mg", -2.05, -2.08, -2.95], ["Mg", 2.05, 2.09, -2.95], ["Mg", 2.08, -2.04, 2.96], ["Mg", -2.05, 2.08, -2.95], ["Mg", -2.08, 2.05, 2.96], ["Mg", -2.09, -2.04, 2.96], ["Mg", 2.09, 2.05, 2.96], ["Zn", -4.16, 0.0, 0.04]], "0, not settled": [["Se", 0.0, -2.26, 1.56], ["Se", -0.01, 2.26, 1.57], ["Se", -2.29, -0.03, -1.53], ["Se", 2.3, -0.02, -1.53], ["Zn", -0.03, 4.11, 0.0], ["Zn", 0.02, -4.15, 0.02], ["Mg", -2.08, 2.04, -2.95], ["Mg", 2.07, 2.06, -2.95], ["Zn", 4.17, 0.0, 0.05], ["Mg", 2.07, -2.1, -2.94], ["Mg", 2.07, 2.07, 2.98], ["Mg", -2.1, -2.1, -2.95], ["Mg", 2.08, -2.09, 2.97], ["Mg", -2.09, 2.07, 2.98], ["Zn", -4.19, -0.04, -0.01], ["Mg", -2.08, -2.08, 2.98]]}}}, "notes": {"on all the methods": ["Charges from +1 to −1 were calculated, in a supercell of 48 atoms whose images lie 10.8 Å apart. There, at one mean-value k-point, away from Γ, VASP relaxed 34 defect structures with PBEsol, and then, with r²SCAN+rVV10, the best at each charge that the defect held. A relaxation stops, often at its first step in the second functional, once it is predicted to gain under 4 meV more in the first or 8 meV in the second (16 after its first step), and that gain is counted. One that runs out of steps may have up to 50 meV left. The size correction (after Kumagai and Oba) uses a static permittivity of 7.8 to 8.1 by axis. Of the structures in PBEsol, 20 began from random distortions, at charges of +1, 0 and −1. Where PBEsol left other forms near the best there, the lowest few were relaxed in r²SCAN+rVV10 too. Last, three in PBEsol began from the best structure of a nearby charge. That stage found no clearly lower state that is counted.", "Only the nearest neighbours are listed, so longer bonds may be left out.", "Every value leaves out spin–orbit coupling, which in r²SCAN+rVV10 narrows the host's gap by 0.12 eV (5%).", "The host was relaxed with its symmetry kept. On a coarser k-mesh that both codes took, VASP's gap with the supercell's PAW files differs from our DFT code's in HSE06 by −0.015 eV (−0.5%), and in DD-RSH-CAM by −0.023 eV (−0.6%).", "DD-RSH-CAM's share of exact exchange comes from the electronic permittivity in r²SCAN, and wasn't made self-consistent. Fitted to the screening in the random-phase approximation on r²SCAN's bands, its inverse range is 1.19 Å⁻¹.", "The search can still miss a lower structure. In 91 settled defects of a random sample, twelve further random starting structures at each charge that they held lowered the least energy at some Fermi level by over 0.1 eV in 11, in r²SCAN's first supercell. The median of those falls was 0.4 eV (17% of the gap), and the largest 1.9 eV. Counting unstable charges too, 27 of 424 states fell by over 0.1 eV. This record's values include no such further random structures.", "To scale any error here, 0.1 eV is 3.4% of this crystal's gap in HSE06. The tests and other runs of ours that the methods' notes cite mostly used earlier builds of the programs."], "on r²SCAN+rVV10": ["Aligned by the mean electrostatic potential, HSE06's valence-band top lies 0.35 eV below r²SCAN+rVV10's, and its conduction-band bottom 0.18 eV above r²SCAN+rVV10's, whose gap is 2.42 eV with the supercell's settings. Unless it is said below, a deep level stays put while those edges move, so its depth changes by that edge's shift.", "With r²SCAN+rVV10, VASP also relaxed the states that are stable or nearly so in a larger supercell, of 96 atoms whose images lie 14.2 Å apart, and corrected them likewise. That changed their energies by −0.02 eV at +1, +0.02 eV at 0 with the electron trapped and +0.15 eV at −1. The results include those changes, while the structures and the relaxation that follows a capture are the first cell's. Any other charge takes the change of the nearest one that was repeated without a trapped carrier. Counting from the valence-band top, the first cell alone gave (+1/0) at 2.38 eV. Not all of that is settled.", "It isn't known whether the defect can turn negative.", "At a charge of +1, it has 4 Se at 2.57 Å, where Zn had 4 Se at 2.46 Å. At a charge of 0 the defect has the localised electron. 37% of its orbital is on one In, with 50% in all on four Se nearby. The In's 4 bonds to Se, of 2.57 Å, lengthen by 0.18 Å.", "At a charge of −1 it or the atoms near it can rearrange, but the best such structure that was found misses being stable by 0.32 eV where it comes nearest: it has 4 Se at 2.83 to 3.28 Å and 1 Mg at 3.25 Å, where Zn had 4 Se at 2.46 Å, and lies 0.7 Å off the site, and one Se atom has moved 1.3 Å away from the defect's site.", "These energies put the crystal 29 meV per atom above its competing phases of other formulas, which is within the functional's error, so it is taken as level with them, which narrows the chemical potentials' range or fixes them.", "The following capture's numbers are only for information, and aren't settled, since the energy of one of its two charges isn't. At a charge of 0 the defect can capture a hole from the valence-band top, which frees 2.41 eV. The atoms then move, by 3.7 amu^½ Å in mass-weighted distance, and give 0.58 eV to phonons, so the emission peaks at 1.83 eV. Of that relaxation, 0.12 eV is the correction for the cell's size, mostly for the ions' polarisation beyond it. The motion and its forces are only those within the cell. By the forces that set off that motion, the phonons' mean energy is 23 meV, and so the Huang–Rhys factor is 26. That makes the band 0.27 eV wide at half its height in the cold, and 0.42 eV at 300 K. The two states' parabolas cross 1.4 eV up, which is the classical barrier to capture without light. Any error in HSE06's gap passes into these energies.", "At a charge of 0 the electron is loosely trapped. In our tests such ones came out up to 1.1 eV deeper than in HSE06, so that charge's energy and levels aren't settled.", "These numbers aren't settled, and are only for information. With the Fermi level at the valence-band top, the formation energy came out at 0.84 eV at a charge of 0. A localised carrier's energy is from an orbital of the distorted cell without it, and moves with its band edge from r²SCAN to HSE06. Counted from the valence-band top, the runs put the level (+1/0) at 2.41 eV.", "With the Fermi level less than 1.57 eV above the valence-band top its energy is below zero, so it would form until it had pushed the Fermi level back.", "HSE06 often makes so wide a gap too narrow, by a few tenths of an eV or, in the widest, by over 2 eV, so levels may lie further from one edge or both than is given, and one just inside the true gap may be missed. The edges' error also passes into the formation energies of charged states, and of those with a shallow or localised carrier.", "The chemical potentials rest on energies at 0 K in r²SCAN+rVV10, by our DFT code, of the elements, the host and any competing phases, each relaxed within its symmetry and searched for lower magnetic states in small cells. Those phases were picked from lists of known and predicted crystals by earlier calculations and learned potentials' estimates, so one may have been missed. Unmeasured cells that seem to be only the host with a little of the guest weren't counted.", "The formation energy depends only on the difference between the two chemical potentials, and other pairs may give the same."], "on HSE06": ["Our DFT code then relaxed the perfect cell and four of the defect's structures in HSE06, on the same lattice but without dispersion forces. The perfect cell's atoms moved by up to 0.01 Å, which gained 0.00 eV, and the defect's structures were given the same moves beforehand. The valence-band top and the gap of 2.94 eV are HSE06's by our DFT code for the crystal's own cell, whose atoms were relaxed likewise, but on a k-mesh and with its symmetry kept. That hardly changed the gap.", "At each structure's end our DFT code searched for a lower electronic state, with the net spin free. The atoms were held in that search, so it can miss a state that is lower only once they have moved. For the states that count it found none more than 0.03 eV lower.", "With r²SCAN+rVV10, VASP also relaxed the states that are stable or nearly so in a larger supercell, of 96 atoms whose images lie 14.2 Å apart, and corrected them likewise. That changed their energies by −0.02 eV at +1, +0.02 eV at 0 and +0.15 eV at −1. HSE06 wasn't run in that cell, and its energies at those charges are given the same changes. Any other charge takes the change of the nearest one that was repeated without a trapped carrier. Where its own electron is spread and not trapped, that state takes the change of the one without it.", "As the Fermi level rises through the gap, the defect's charge goes from +1 to 0. (+1/0) isn't settled: at a charge of 0, the study in r²SCAN, with self-interaction taken out, traps its electron, and the hybrid binds it less than that study does, and by under 0.6 eV if at all, starting from a structure from that study. Whatever that state's energy, the charges +1 and −1 cross 2.90 eV above the valence-band top and 0.04 eV below the conduction-band bottom, so the donor level is at least that deep. It isn't known whether the defect can turn negative.", "Counting from the valence-band top, the study from r²SCAN+rVV10's energies, in the same gap, has (+1/0) at 2.41 eV. That study's energy at a charge of 0 isn't plain r²SCAN's, whose self-interaction tends to spread a carrier. The trapped electron's energy is taken from its orbital, as calculated in the same structure without that carrier. Not all of that study's levels are settled.", "At a charge of +1, it has 4 Se at 2.59 Å, where Zn had 4 Se at 2.47 Å.", "At a charge of −1 it can rearrange, but the best such structure that was found misses being stable by 0.01 eV where it comes nearest: it has 4 Se at 2.83 to 3.27 Å and 1 Mg at 3.23 Å, where Zn had 4 Se at 2.47 Å, and lies 0.7 Å off the site, and one Se atom has moved 1.2 Å away from the defect's site.", "The defect's own relaxation in HSE06 gained 0.00 eV at +1 and 0.00 eV at −1. With self-interaction taken out, the study in r²SCAN traps an electron 0.53 eV from the conduction-band bottom, at a charge of 0. Methods can differ by half an eV or more on such a carrier, even on one structure.", "These further numbers aren't settled. A state at a charge of 0 isn't counted, since a carrier is bound less than in r²SCAN with its self-interaction taken out. If it is counted, then by HSE06's own states, at +1, 0 and −1, (+1/0) lies 0.09 eV below the conduction-band bottom.", "No starting structure put a second electron into the first one's distortion, so a state with two may lie lower than any here, which would deepen its level or add one.", "HSE06 often makes so wide a gap too narrow, by a few tenths of an eV or, in the widest, by over 2 eV, so levels may lie further from one edge or both than is given, and one just inside the true gap may be missed."], "on DD-RSH-CAM": ["Our DFT code then relaxed the perfect cell and four of the defect's structures in DD-RSH-CAM, on the same lattice but without dispersion forces. The perfect cell's atoms moved by up to 0.02 Å, which gained 0.04 eV, and the defect's structures were given the same moves beforehand. The valence-band top and the gap of 3.75 eV are DD-RSH-CAM's by our DFT code for the crystal's own cell, whose atoms were relaxed likewise, but on a k-mesh and with its symmetry kept. That widened the gap by 0.01 eV. DD-RSH-CAM's share of exact exchange falls from 100% at short range to 19% at long range, which is the inverse of the crystal's electronic permittivity, and is half way between at 0.4 Å.", "At each structure's end our DFT code searched for a lower electronic state, with the net spin free. The atoms were held in that search, so it can miss a state that is lower only once they have moved. For the states that count it found none more than 0.03 eV lower.", "With r²SCAN+rVV10, VASP also relaxed the states that are stable or nearly so in a larger supercell, of 96 atoms whose images lie 14.2 Å apart, and corrected them likewise. That changed their energies by −0.02 eV at +1, +0.02 eV at 0 and +0.15 eV at −1. DD-RSH-CAM wasn't run in that cell, and its energies at those charges are given the same changes. Any other charge takes the change of the nearest one that was repeated without a trapped carrier. Where its own electron is spread and not trapped, that state takes the change of the one without it.", "As the Fermi level rises through the gap, the defect's charge goes from +1 to 0, then −1. (+1/0) lies 3.40 eV above the valence-band top and 0.35 eV below the conduction-band bottom. (0/−1) lies 3.46 eV above the valence-band top and 0.29 eV below the conduction-band bottom.", "Counting from the valence-band top, the study from r²SCAN+rVV10's energies, in HSE06's gap of 2.9 eV, has (+1/0) at 2.41 eV. That puts (+1/0) 0.53 eV below HSE06's conduction-band bottom. That study's energy at a charge of 0 isn't plain r²SCAN's, whose self-interaction tends to spread a carrier. The trapped electron's energy is taken from its orbital, as calculated in the same structure without that carrier. Not all of that study's levels are settled.", "At a charge of +1, it has 4 Se at 2.57 Å, where Zn had 4 Se at 2.47 Å. At a charge of 0, with one unpaired electron and 43% of the atoms' spin on one In and one Se, it has 4 Se at 2.72 Å, where Zn had 4 Se at 2.47 Å. At a charge of −1, it has 4 Se at 2.82 to 3.27 Å and 1 Mg at 3.23 Å, where Zn had 4 Se at 2.47 Å, and lies 0.7 Å off the site, and one Se atom has moved 1.2 Å away from the defect's site.", "The defect's own relaxation in DD-RSH-CAM gained 0.00 eV at +1, 0.01 eV at 0 and 0.01 eV at −1. With self-interaction taken out, the study in r²SCAN traps an electron 0.53 eV from the conduction-band bottom, at a charge of 0. Methods can differ by half an eV or more on such a carrier, even on one structure.", "At a charge of 0 the defect can capture a hole from the valence-band top, which frees 3.40 eV. Of that relaxation, 0.12 eV is the correction for the cell's size, mostly for the ions' polarisation beyond it. The motion and its forces are only those within the cell. By the forces that set off that motion, the phonons' mean energy is 25 meV, and so the Huang–Rhys factor is 22. That makes the band 0.27 eV wide at half its height in the cold, and 0.41 eV at 300 K. The two states' parabolas cross 3.8 eV up, which is the classical barrier to capture without light. Any error in DD-RSH-CAM's gap passes into these energies. Stiff modes rule the phonons' mean energy, so the Huang–Rhys factor is a lower bound. This hybrid's light, as it's calculated here, wasn't checked against measurement.", "No starting structure put a second electron into the first one's distortion, so a state with two may lie lower than any here, which would deepen its level or add one.", "The charge 0 is stable by only 0.03 eV, which is within this method's error, so it may not be stable at all."]}, "run_times": ["HSE06 single point, with a search for lower states, in our DFT code (48 atoms): 129 s on 8 vCPUs (AMD EPYC).", "HSE06 relaxation, with a search for lower states, in our DFT code, 5 runs (48 atoms): 86 to 626 s each on 8 vCPUs (AMD EPYC, Intel Xeon).", "HSE06 band edges of the host in our DFT code (4 atoms): 5 s on 16 vCPUs (AMD EPYC).", "HSE06 relaxation of the host's own cell in our DFT code (4 atoms): 27 s on 8 vCPUs (Intel Xeon).", "HSE06 band edges of the host in our DFT code (4 atoms): 19 s on 8 vCPUs (Intel Xeon).", "DD-RSH-CAM single point, with a search for lower states, in our DFT code, 2 runs (48 atoms): 85 to 221 s each on 8 vCPUs (AMD EPYC).", "DD-RSH-CAM relaxation, with a search for lower states, in our DFT code, 5 runs (48 atoms): 173 to 1,060 s each on 8 vCPUs (AMD EPYC, Intel Xeon).", "DD-RSH-CAM band edges of the host in our DFT code (4 atoms): 6 s on 16 vCPUs (AMD EPYC).", "DD-RSH-CAM relaxation of the host's own cell in our DFT code (4 atoms): 16 s on 8 vCPUs (Intel Xeon).", "DD-RSH-CAM band edges of the host in our DFT code (4 atoms): 14 s on 8 vCPUs (Intel Xeon).", "HSE06 single point of a reference in our DFT code, 2 runs (1 to 2 atoms): 15 s each on 8 vCPUs (AMD EPYC).", "r²SCAN+rVV10 single point, with a search for lower states, in our DFT code, 3 runs (48 atoms): 38 to 41 s each on 8 vCPUs (AMD EPYC).", "r²SCAN+rVV10 single point of a reference in our DFT code, 2 runs (1 to 2 atoms): 3 to 4 s each on 8 vCPUs (AMD EPYC)."]}